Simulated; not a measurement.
{"conductor": "CuAl2 (θ phase)", "grain_boundary": "asymmetric 31° boundary (-5 -3 4)/(-3 2 1)", "guest": "C", "series": ["One C atom in each repeat of the asymmetric 31° boundary (-5 -3 4)/(-3 2 1) of CuAl2 (θ phase)"], "method_of_the_energies": "Plane-wave PAW DFT in our DFT code, at 0 K, without vibrations or spin–orbit coupling. The periodic cell has 236 atoms, and two boundaries about 15 Å apart, which an inversion makes alike. r²SCAN relaxed its atoms (to 0.015 eV/Å, on a coarser mesh, and without the program's test for saddles) and its third vector. The energies are single points on a mesh of 18 k-points in the whole zone, in a single layer along the normal, with a Gaussian smearing of 0.15 eV extrapolated to none, and with the search for lower electronic states on. Those in PBEsol and RPBE are on r²SCAN's structures, scaled evenly to each method's own bulk volume. The plane waves fade out smoothly around 540 eV in r²SCAN, 510 eV in PBEsol and 510 eV in RPBE. The segregation energy is the cost of moving the guest to the boundary from the perfect crystal, so a negative one favours the boundary. In the perfect crystal the guest is taken as an added atom, and has the lowest of 3 forms that r²SCAN relaxed, in holes that a learned potential proposed. That cell is fixed, and has 144 sites and 66 k-points. Any of the host's formula units that are gained or lost count at the bulk's energy. The clean boundary has the same cutoffs and k-points.", "method_of_the_resistance": "Landauer transmission at zero bias between two semi-infinite perfect crystals, from plane-wave PAW DFT in our DFT code, in r²SCAN, PBEsol and LAK (the meta-GGA of Lebeda, Aschebrock and Kümmel), all on one structure. The junction's potential comes from a slab of 346 atoms, with about 15 Å or more of each crystal, k-points that span 38 Å or more, a Gaussian smearing of 0.1 eV and no search for lower electronic states. Each crystal's potential comes from a bulk run of its own. The plane waves fade out smoothly around 540 eV in r²SCAN, 510 eV in PBEsol and 570 eV in LAK. The conductance per area, G, is averaged over the electrons' energies at 300 K, with the atoms at rest, and is summed over 42 inequivalent k-points in r²SCAN, on a fixed mesh of 10×8. With G₁ and G₂ the perfect crystals' ballistic conductances, the specific resistance is 1/G − (1/G₁ + 1/G₂)/2, a formula that takes the arriving electrons' directions to be randomised. 1 fΩ m² is 10⁻¹⁵ Ω m². The junction is one boundary of the periodic cell, cut midway to the next on each side, and not relaxed again. The program's second, refined self-consistent run was left out.", "structure_found_by": "The clean boundary is the lowest that r²SCAN relaxed after a search on learned potentials. The learned potential PET-MAD relaxed one C atom in each of 199 of the boundary's holes, which gave 95 unlike sites that lie within 4 Å of its plane and beside a disturbed atom. This series takes that potential's three lowest, and others spread evenly over its ranks. This one was number 50 from the lowest, and r²SCAN relaxed it, with no annealing. The guests repeat with the cell.", "tests": "For three lone O and C atoms at such boundaries in Ru and Cu, finer meshes at the boundary changed the segregation energy by at most 0.025 eV (2.5%). A finer sum over k-points, with 15 Å of each crystal in place of 11, changed the added resistance by at most 3% of itself. Thicker grains weren't tested with a guest. Without one, grains about 1.7 times as thick changed the resistance by 7% in MoSi2, by 4% in Cu and by under 2% in seven other conductors. On 15 ordered grain boundaries in 11 conductors, 25 Å of each crystal in the slab changed the resistance by at most 0.5%. As a second code, SIESTA with TBtrans repeated 21 of our smaller general boundaries and faults in PBEsol, on the same structures and by the same formula. Of those, 9 had guests, and all were drawn at random. Our DFT code's whole resistance differed from SIESTA's by a median 0.9%, and by at most 19%.", "lab_check": "We found no usable measurement of what a known amount of an impurity adds to a boundary's resistance. On elemental metals' clean boundaries this method missed its lab check, as in earlier studies, since real polycrystals resisted up to several times as much. These energies haven't been compared with measurements.", "geometry": {"chosen": "At random, from the boundaries with unlike planes on the two sides that fit a small periodic cell, are turned by over 15° and lie over 10° from a symmetric one. It stands for a general boundary, but isn't a draw from a real film's.", "lower grain": {"plane": "(-5 -3 4)", "along_x": "[1 -3 -1]"}, "upper grain": {"plane": "(-3 2 1)", "along_x": "[-1 -1 -1]"}, "disorientation_deg": 31, "that_smallest_equivalent_rotation's_axis_from_the_boundary's_normal_deg": 90, "largest_strain_of_either_grain_in_the_plane_percent": 0.4, "r²SCAN_lattice_constants_A": [6.001, 6.001, 4.8]}, "guests_per_nm2": 0.91, "segregation_energy_eV": {"r²SCAN": 0.32, "PBEsol": 0.27, "RPBE": 0.33}, "resistance": {"r²SCAN": {"specific_resistance_fOhm_m2": 1.12, "conductance_per_fOhm_m2": 0.459, "perfect_crystal's_ballistic_conductance_per_fOhm_m2": {"lower grain": 0.962, "upper grain": 0.933}, "percent_of_channels_reflected": {"lower grain": 52.3, "upper grain": 50.8}, "percent_that_must_reflect_for_want_of_a_channel_at_the_same_wavevector_of_this_cell": {"lower grain": 7.0, "upper grain": 4.0}, "change_in_the_resistance_on_every_other_k_point_percent": 0.8}, "PBEsol": {"specific_resistance_fOhm_m2": 1.05, "conductance_per_fOhm_m2": 0.4836, "perfect_crystal's_ballistic_conductance_per_fOhm_m2": {"lower grain": 0.995, "upper grain": 0.964}, "percent_of_channels_reflected": {"lower grain": 51.4, "upper grain": 49.8}, "percent_that_must_reflect_for_want_of_a_channel_at_the_same_wavevector_of_this_cell": {"lower grain": 6.0, "upper grain": 3.0}, "change_in_the_resistance_on_every_other_k_point_percent": 1.2}, "LAK": {"specific_resistance_fOhm_m2": 1.16, "conductance_per_fOhm_m2": 0.4472, "perfect_crystal's_ballistic_conductance_per_fOhm_m2": {"lower grain": 0.944, "upper grain": 0.915}, "percent_of_channels_reflected": {"lower grain": 52.6, "upper grain": 51.1}, "percent_that_must_reflect_for_want_of_a_channel_at_the_same_wavevector_of_this_cell": {"lower grain": 7.0, "upper grain": 4.0}, "change_in_the_resistance_on_every_other_k_point_percent": 0.7}}, "its_range_across_methods_as_percent_of_their_mean": 10.2, "resistivity_that_one_such_boundary_across_a_line_every_10_nm_would_add_uOhm_cm": {"r²SCAN": 11.2, "PBEsol": 10.5, "LAK": 11.6}, "the_clean_boundary": {"r²SCAN_energy_J_m2": 0.49, "specific_resistance_fOhm_m2": {"r²SCAN": 0.999, "PBEsol": 0.932, "LAK": 1.03}}, "added_resistance": {"fOhm_m2": {"r²SCAN": 0.124, "PBEsol": 0.115, "LAK": 0.126}, "as_percent_of_the_clean": {"r²SCAN": 12.4, "PBEsol": 12.4, "LAK": 12.2}, "agreement": "Every method has the resistance rise.", "fOhm_m2_on_every_other_k_point": {"r²SCAN": 0.126, "PBEsol": 0.111, "LAK": 0.13}}, "the_boundary": {"about": "In r²SCAN, against the perfect crystal with as many atoms. An atom is disturbed if its dozen or so nearest neighbours lie, as a root mean square, over 0.24 Å from their places on either side, where one of the wrong element counts as missing. Those counts, the distances and the holes are of the host's atoms alone. A guest's neighbours reach to 1.25 times its shortest bond to another element, allowing for the atoms' sizes.", "guests": [{"height_over_the_boundary's_plane_A": 2.3, "neighbours_A": [["Al", 1.98], ["Al", 2.01], ["Al", 2.01], ["Al", 2.04], ["Cu", 2.25], ["Cu", 2.33]], "Voronoi_volume_A3": 9.8}], "the_guest_in_the_bulk": {"sort": "an added atom", "neighbours_A": [["Al", 1.96], ["Al", 1.96], ["Al", 1.96], ["Al", 1.96]], "Voronoi_volume_A3": 10.9}, "farthest_that_a_host_atom_moved_A": 0.32, "with_the_guests": {"repeat's_area_A2": 110.3, "excess_volume_A3_per_A2": 0.08, "disturbed_atoms_per_nm2": 44.4, "thickness_of_their_layer_A": 7.5, "change_in_pairs_within_2.96_A_per_nm2": {"Al–Al": 27.2, "Al–Cu": -1.8, "Cu–Cu": -0.9}, "shortest_distances_A": {"Al–Al": {"here": 2.62, "in_the_bulk": 2.7}, "Al–Cu": {"here": 2.34, "in_the_bulk": 2.56}, "Cu–Cu": {"here": 2.35, "in_the_bulk": 2.4}}, "roomiest_hole's_distance_to_its_atoms_A": {"here": 2.13, "in_the_bulk": 1.85}}, "clean": {"repeat's_area_A2": 110.3, "excess_volume_A3_per_A2": 0.05, "disturbed_atoms_per_nm2": 42.6, "thickness_of_their_layer_A": 7.5, "change_in_pairs_within_2.96_A_per_nm2": {"Al–Al": 19.9, "Al–Cu": -2.7, "Cu–Cu": -0.9}, "shortest_distances_A": {"Al–Al": {"here": 2.62, "in_the_bulk": 2.7}, "Al–Cu": {"here": 2.34, "in_the_bulk": 2.56}, "Cu–Cu": {"here": 2.35, "in_the_bulk": 2.4}}, "roomiest_hole's_distance_to_its_atoms_A": {"here": 2.13, "in_the_bulk": 1.85}}}, "structure": {"repeat_in_the_plane_A": [[9.7691, 0.0, 0.0], [3.799, 11.289, 0.0]], "lower_crystal": {"fills_the_heights_below_A": 0.0, "vectors_A": [[-9.7691, 0.0, 0.0], [-3.799, -11.289, 0.0], [3.1029, 3.6834, 0.7826]], "atoms_A": [["Cu", 4.945, 4.665, 0.39], ["Cu", 4.364, 6.385, 1.958], ["Al", 1.897, 4.62, -2.565], ["Al", 6.161, 6.907, 0.218], ["Al", 4.988, 5.257, -2.099], ["Al", 3.07, 6.271, -0.249]]}, "atoms_between_A": [["Al", 6.168, 6.909, 0.197], ["Al", 10.505, 5.023, 0.26], ["Cu", 4.943, 4.652, 0.372], ["Cu", 11.714, 10.306, 0.386], ["Al", 6.17, 9.97, 0.542], ["Al", 10.499, 8.082, 0.562], ["Al", 3.816, 8.707, 1.016], ["Al", 9.257, 10.605, 1.017], ["Cu", 1.261, 2.71, 1.172], ["Cu", 8.042, 8.385, 1.183], ["Al", 5.482, 2.322, 1.293], ["Al", 9.813, 0.468, 1.331], ["Al", 8.586, 2.971, 1.786], ["Al", 3.122, 1.094, 1.827], ["Cu", 4.368, 6.392, 1.925], ["Cu", 7.361, 0.728, 1.966], ["Al", 8.594, 6.058, 2.085], ["Al", 3.138, 4.154, 2.104], ["Al", 6.268, 4.762, 2.531], ["Al", 11.657, 6.68, 2.538], ["Cu", 10.468, 4.431, 2.764], ["Cu", 7.458, 10.097, 2.782], ["Al", 6.209, 7.891, 2.85], ["Al", 11.667, 9.734, 2.909], ["Al", 4.986, 10.394, 3.369], ["Al", 9.316, 8.486, 3.395], ["Cu", 3.765, 8.14, 3.492], ["Cu", 6.772, 2.449, 3.502], ["Al", 1.199, 2.126, 3.669], ["Al", 5.577, 0.196, 3.746], ["Al", 4.286, 2.69, 3.989], ["Al", 8.67, 0.86, 4.191], ["Cu", 9.838, 6.173, 4.277], ["Al", 4.228, 5.737, 4.313], ["Cu", 3.048, 0.52, 4.35], ["Al", 8.692, 3.821, 4.466], ["Al", 7.407, 6.461, 4.753], ["Cu", 6.26, 4.202, 5.021], ["Cu", 12.999, 9.922, 5.12], ["Al", 1.778, 4.532, 5.133], ["Al", 11.67, 7.734, 5.147], ["Al", 7.472, 9.525, 5.292], ["Al", 5.13, 8.271, 5.62], ["Al", 10.553, 10.187, 5.877], ["Cu", 9.274, 7.891, 5.917], ["Cu", 2.368, 2.228, 5.934], ["Al", 6.722, 1.868, 5.959], ["Al", 5.143, 11.235, 6.271], ["Al", 4.219, 3.79, 6.367], ["Cu", 5.585, 6.0, 6.372], ["Al", 4.331, 0.631, 6.495], ["Al", 9.319, 5.473, 6.681], ["Al", 9.774, 2.568, 6.695], ["Al", 3.207, 6.266, 6.926], ["Cu", 8.64, 0.35, 6.942], ["Al", 3.31, 9.155, 7.434], ["Al", 7.382, 7.556, 7.446], ["Cu", 8.727, 9.744, 7.552], ["Al", 10.775, 7.64, 7.861], ["Al", 6.631, 4.446, 7.877], ["Cu", 5.32, 2.309, 8.024], ["Al", 1.598, 4.435, 8.111], ["Cu", 5.049, 7.433, 8.196], ["Al", 2.75, 1.984, 8.443], ["Al", 6.373, 9.968, 8.479], ["Al", 7.662, 1.902, 8.583], ["Cu", 4.059, 4.416, 8.676], ["Al", 11.033, 10.327, 8.687], ["Cu", 8.943, 4.129, 8.697], ["Al", 0.405, 0.121, 9.072], ["Al", 4.881, 0.265, 9.357], ["Cu", 2.807, 6.325, 9.453], ["Cu", 7.72, 6.158, 9.49], ["Al", 8.861, 8.462, 9.722], ["Al", 3.969, 8.514, 9.971], ["Al", 10.129, 5.954, 10.203], ["Al", 10.376, 2.711, 10.228], ["Cu", 6.467, 8.119, 10.23], ["Cu", 11.308, 8.248, 10.268], ["C", 8.365, 2.665, 10.3], ["Al", 5.255, 5.907, 10.305], ["Al", 5.079, 2.928, 10.409], ["Al", 2.686, 4.23, 10.907], ["Al", 7.429, 4.262, 10.994], ["Cu", 5.367, 10.154, 11.008], ["Cu", 10.144, 10.208, 11.04], ["Al", 2.732, 1.094, 11.072], ["Al", 7.588, 1.045, 11.258], ["Al", 7.711, 9.862, 11.781], ["Cu", 0.33, 0.736, 11.804], ["Cu", 5.155, 0.841, 11.843], ["Al", 12.551, 9.925, 11.855], ["Al", 2.808, 6.822, 11.994], ["Al", 7.745, 6.807, 11.996], ["Al", 5.223, 8.027, 12.496], ["Al", 10.07, 8.073, 12.5], ["Cu", 8.886, 2.741, 12.568], ["Cu", 3.916, 2.749, 12.626], ["Al", 10.113, 4.984, 12.729], ["Al", 5.22, 4.938, 12.79], ["Al", 1.509, 2.463, 13.277], ["Al", 6.392, 2.462, 13.385], ["Cu", 2.769, 4.7, 13.403], ["Cu", 7.682, 4.68, 13.428], ["Al", 5.361, 10.662, 13.541], ["Al", 10.212, 10.702, 13.573], ["Al", 8.8, 0.632, 14.015], ["Al", 3.89, 0.638, 14.045], ["Cu", 6.483, 6.621, 14.209], ["Cu", 11.35, 6.635, 14.212], ["Al", 7.728, 8.848, 14.276], ["Al", 12.602, 8.857, 14.28], ["Al", 4.025, 6.356, 14.886], ["Al", 8.917, 6.342, 14.923], ["Cu", 5.28, 8.57, 14.959], ["Cu", 10.157, 8.578, 14.977], ["Al", 8.931, 3.274, 15.098], ["Al", 4.029, 3.29, 15.105]], "upper_crystal": {"fills_the_heights_above_A": 15.364, "vectors_A": [[-4.8846, 0.0, 0.0], [1.0856, -11.289, 0.0], [-2.3837, 3.8727, 1.57]], "atoms_A": [["Cu", 6.461, 6.639, 14.187], ["Cu", 5.272, 8.578, 14.97], ["Al", 4.039, 3.285, 15.114], ["Al", 5.193, 8.058, 12.473], ["Al", 5.212, 4.992, 12.689], ["Al", 4.02, 6.351, 14.899]]}}, "run_times": ["relaxations of the guest in the boundary's holes, on the learned potential PET-MAD (236 atoms): 800 s on 32 vCPUs (AMD EPYC).", "r²SCAN relaxation of the boundary with its guest, in our DFT code (236 atoms): 320 s on 16 vCPUs (Intel Xeon 6975P-C).", "r²SCAN single points of the grains' perfect crystals, in our DFT code (6 atoms): 6 s on one H200.", "r²SCAN relaxation of the clean boundary, in our DFT code (234 atoms): 15 s on one H200.", "relaxations of the guest in the perfect crystal's holes, on the learned potential PET-MAD (145 atoms): 121 s on 32 vCPUs (AMD EPYC).", "r²SCAN relaxation of the guest in the perfect crystal, in our DFT code, 3 runs (145 atoms): 13 to 15 s each on one H200.", "r²SCAN single point of the perfect supercell, in our DFT code, 2 runs (144 atoms): 9 to 60 s each on one H200.", "r²SCAN single point of the guest in the perfect crystal, in our DFT code (145 atoms): 52 s on one H200.", "PBEsol relaxation of the bulk, in our DFT code (6 atoms): 36 s on 16 vCPUs (AMD EPYC).", "PBEsol single point of the guest in the perfect crystal, in our DFT code (145 atoms): 30 s on one H200.", "PBEsol single point of the perfect supercell, in our DFT code (144 atoms): 23 s on one H200.", "RPBE relaxation of the bulk, in our DFT code (6 atoms): 35 s on 16 vCPUs (AMD EPYC).", "RPBE single point of the guest in the perfect crystal, in our DFT code (145 atoms): 40 s on one H200.", "RPBE single point of the perfect supercell, in our DFT code (144 atoms): 26 s on one H200.", "r²SCAN single point of the bicrystal with its guests, in our DFT code (236 atoms): 1,052 s on 32 vCPUs (Intel Xeon).", "r²SCAN single points of the grains' perfect crystals, in our DFT code (6 atoms): 16 s on one H100.", "PBEsol single point of the bicrystal with its guests, in our DFT code (236 atoms): 553 s on 32 vCPUs (AMD EPYC 9755).", "PBEsol single points of the grains' perfect crystals, in our DFT code (6 atoms): 13 s on one H100.", "RPBE single point of the bicrystal with its guests, in our DFT code (236 atoms): 388 s on 32 vCPUs (Intel Xeon).", "RPBE single points of the grains' perfect crystals, in our DFT code (6 atoms): 15 s on one H100.", "r²SCAN single point of the bicrystal, in our DFT code (234 atoms): 45 s on one H100.", "PBEsol single point of the bicrystal, in our DFT code (234 atoms): 30 s on one H100.", "RPBE single point of the bicrystal, in our DFT code (234 atoms): 33 s on one H100.", "r²SCAN transmission in our DFT code, 2 runs (345 to 346 atoms): 145 to 157 s each on one H100.", "PBEsol transmission in our DFT code, 2 runs (345 to 346 atoms): 131 to 149 s each on one H100.", "LAK transmission in our DFT code, 2 runs (345 to 346 atoms): 161 to 180 s each on one H100.", "r²SCAN relaxation of the boundary with its guests taken out again, in our DFT code (234 atoms): 238 s on 16 vCPUs (Intel Xeon 6975P-C)."]}